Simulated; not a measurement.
{"formula": "Mn(SO4)(OH)·2H2O", "space_group": "P2_1/c", "property": "electric field gradients and quadrupole couplings", "method": {"name": "r²SCAN+U+rVV10 (U = 1.7 eV on Mn)", "program": "dft", "known_error": "In our tests on 74 crystals, none a known magnet or with a U, 83 quadrupole couplings lay typically 10% from the measured ones, but small ones can be far off, and in four salts with nearly degenerate d orbitals Fe's Mössbauer splittings were mostly 1.6 to 3 times too large."}, "notes": ["The gradients are for atoms at rest. Vzz is the tensor's principal value of largest size. A coupling is the size of eQVzz/h, for the isotope's tabulated quadrupole moment Q (Stone, IAEA, INDC(NDS)-0833, 2021). A site's number counts its element's sites in the structure's order.", "The gradients are those of the magnetic state, whose order, uneven filling of the orbitals or slight distortion can give a site a gradient or an asymmetry that the structure's symmetry forbids. Where it makes a site's atoms differ, the largest is given. An NQR line leaves out the hyperfine field of that order, which would split it.", "Our tests had no ²H. Where water or a CH₃, NH₃ or NH₄ group turns, a measured coupling is an average, and can be far smaller.", "The remaining notes are on the crystal's structure and ground state.", "In our tests on oxides, the gap in r²SCAN with a U missed measured ones by 0.5 eV on average, and was about as often too wide as too narrow.", "r²SCAN+U+rVV10 can choose the wrong magnetic order, or give one to a crystal that really has none."], "caution": "The crystal's structure or ground state is in some doubt; see the notes after the results.", "values": {"sites": {"Mn1": {"Vzz_1e21_V_per_m2": -6.07, "asymmetry": 0.29, "Vzz_axis": "towards a neighbouring O", "isotope": "55Mn", "quadrupole_coupling_size_MHz": 48.4, "highest_NQR_line_MHz": 14.3}, "Mn2": {"Vzz_1e21_V_per_m2": -3.66, "asymmetry": 0.14, "Vzz_axis": "at 81° to its shortest bond (to O)", "isotope": "55Mn", "quadrupole_coupling_size_MHz": 29.2, "highest_NQR_line_MHz": 8.74}, "H1": {"Vzz_1e21_V_per_m2": 2.99, "asymmetry": 0.13, "isotope": "2H", "quadrupole_coupling_size_MHz": 0.206, "highest_NQR_line_MHz": 0.161}, "H2": {"Vzz_1e21_V_per_m2": 3.31, "asymmetry": 0.09, "isotope": "2H", "quadrupole_coupling_size_MHz": 0.229, "highest_NQR_line_MHz": 0.177}, "H3": {"Vzz_1e21_V_per_m2": 3.12, "asymmetry": 0.12, "isotope": "2H", "quadrupole_coupling_size_MHz": 0.215, "highest_NQR_line_MHz": 0.168}, "H4": {"Vzz_1e21_V_per_m2": 3.25, "asymmetry": 0.12, "isotope": "2H", "quadrupole_coupling_size_MHz": 0.224, "highest_NQR_line_MHz": 0.175}, "H5": {"Vzz_1e21_V_per_m2": 3.03, "asymmetry": 0.13, "isotope": "2H", "quadrupole_coupling_size_MHz": 0.209, "highest_NQR_line_MHz": 0.163}, "S": {"Vzz_1e21_V_per_m2": 3.04, "asymmetry": 0.39, "isotope": "33S", "quadrupole_coupling_size_MHz": 5.1, "highest_NQR_line_MHz": 2.62}, "O1": {"Vzz_1e21_V_per_m2": -12.3, "asymmetry": 0.34, "isotope": "17O", "quadrupole_coupling_size_MHz": 7.6, "highest_NQR_line_MHz": 2.23}, "O2": {"Vzz_1e21_V_per_m2": -12.7, "asymmetry": 0.55, "isotope": "17O", "quadrupole_coupling_size_MHz": 7.84, "highest_NQR_line_MHz": 2.23}, "O3": {"Vzz_1e21_V_per_m2": -12.0, "asymmetry": 0.79, "isotope": "17O", "quadrupole_coupling_size_MHz": 7.41, "highest_NQR_line_MHz": 2.03}, "O4": {"Vzz_1e21_V_per_m2": 14.6, "asymmetry": 0.29, "isotope": "17O", "quadrupole_coupling_size_MHz": 9.07, "highest_NQR_line_MHz": 2.68}, "O5": {"Vzz_1e21_V_per_m2": 13.8, "asymmetry": 0.15, "isotope": "17O", "quadrupole_coupling_size_MHz": 8.54, "highest_NQR_line_MHz": 2.55}, "O6": {"Vzz_1e21_V_per_m2": 13.4, "asymmetry": 0.14, "isotope": "17O", "quadrupole_coupling_size_MHz": 8.32, "highest_NQR_line_MHz": 2.49}, "O7": {"Vzz_1e21_V_per_m2": 13.2, "asymmetry": 0.13, "isotope": "17O", "quadrupole_coupling_size_MHz": 8.18, "highest_NQR_line_MHz": 2.45}}}, "structure": {"cell": {"a": 7.131, "b": 7.17, "c": 11.356, "beta": 119.28}, "sites": [["Mn", "2a", 0, 0, 0], ["Mn", "2c", 0, 0, 0.5], ["H", "4e", -0.0034, 0.0105, 0.2237], ["H", "4e", 0.2884, 0.1243, 0.7789], ["H", "4e", 0.2619, 0.7489, 0.0399], ["H", "4e", 0.2851, 0.5922, 0.2626], ["H", "4e", 0.2363, 0.5393, 0.7587], ["S", "4e", 0.3994, 0.2338, 0.5213], ["O", "4e", 0.1134, 0.7504, 0.0257], ["O", "4e", 0.1067, 0.0322, 0.1959], ["O", "4e", 0.1948, 0.02, 0.7266], ["O", "4e", 0.2368, 0.0778, 0.4774], ["O", "4e", 0.293, 0.0894, 0.0203], ["O", "4e", 0.4252, 0.6993, 0.841], ["O", "4e", 0.4728, 0.2613, 0.9215]], "relaxed_in": "r²SCAN+U+rVV10 (U = 1.7 eV on Mn)", "starting_structure": "a calculated one from the Materials Project"}, "ground_state": {"method": "r²SCAN+U+rVV10", "program": "dft", "energy_above_hull_meV_per_atom": 0, "magnetic_order": "ferromagnetic", "kind_of_order_is_decided_in_this_method": false}, "notes_on_the_results": {"notes": ["By Löwdin's projections, Mn1's d orbitals hold 4.93 electrons, and dxy + dx²−y² − (dxz + dyz)/2 − dz² is −0.43, with z along the axis of Vzz; Mn2's d orbitals hold 4.95 electrons, and dxy + dx²−y² − (dxz + dyz)/2 − dz² is −0.41, with z along the axis of Vzz. These counts move charge from anions to cations, so they compare only between sites with like neighbours, and to about 0.03 electron. A positive imbalance makes Vzz more positive, but uneven p orbitals, which aren't counted, often outweigh it.", "The remaining notes are on the crystal's structure and ground state.", "The magnetic order is undecided, since the lowest states are too close to rank with confidence.", "The gap depends on the order: in r²SCAN+U+rVV10 and on the same k-points, another state, with opposed spins and no net moment, has a gap that is 0.11 eV wider.", "The electrons with a U may settle in several states, and this is the lowest that a search found in this cell."]}, "run_times": {"this_property": ["r²SCAN+U+rVV10 single point with electric field gradients (56 atoms, 96 k-points, spin-polarised): 92 s on 16 vCPUs (AMD EPYC).", "r²SCAN+U+rVV10 single point (56 atoms, 96 k-points, spin-polarised): 2.4 min on 16 vCPUs (AMD EPYC).", "Together these used 62 vCPU-minutes."]}}